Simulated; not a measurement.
{"formula": "Ba3Pt4Ga2", "space_group": "C2/m", "property": "relaxed structure and formation energy", "method": {"name": "r²SCAN", "program": "our DFT code", "known_error": "On alloys and other crystals with few anions or none in our tests, it missed measured formation enthalpies by 0.05 eV per atom and volumes by 1.5% on average. Its competing phases and elements may have used any of our builds. Put on one zero, their energies agreed within 0.13 meV per atom in nine of ten, but about one magnetic run in fifty ended in another state."}, "notes": ["A learned potential took the relaxation's first steps, and DFT finished it. No distortion of lower symmetry was looked for, except any that an order of spins or orbitals brings, so the crystal may be unstable against one.", "The values with spin–orbit coupling rest on a further run, with no atom moved. All the others leave it out. In our tests on six compounds, our DFT code and VASP differed by 0.01 eV per atom on average in the coupling's effect on the formation energy.", "The hull is built from a list of measured and predicted phases of these elements, in the same method. Most of those were relaxed by a learned potential and then loosely by DFT, which in a few left the potential's cell as it was.", "In our tests the cohesive energies of 22 transition metals missed by 0.4 eV per atom on average, and a compound carries its elements' errors in proportion.", "The states at the Fermi level are averaged over about 0.1 eV.", "A label such as Ba1 counts that element's sites, in the structure's order.", "The formation energy is relative to bcc Ba, fcc Pt and α-Ga.", "Our list of phases has no other structure of this formula, so none was compared."], "values": {"formation_energy_eV_per_atom": -0.87, "energy_above_hull_meV_per_atom": 44, "cohesive_energy_eV_per_atom": 4.7, "band_gap_eV": 0.0, "states_at_fermi_level_per_eV_per_atom": 0.4, "unenhanced_sommerfeld_coefficient_mJ_per_K2_per_mol_of_atoms": 0.94, "density_g_per_cm3": 9.52, "volume_Å3_per_atom": 25.81, "magnetic_order": "none", "formation_energy_with_spin_orbit_eV_per_atom": -0.828, "band_gap_with_spin_orbit_eV": 0.0, "states_at_fermi_level_with_spin_orbit_per_eV_per_atom": 0.43, "dimensions_of_bonding": 3, "is_polar": false, "nearest_neighbours_Å": {"Pt–Ga": 2.47, "Ba–Pt": 3.15}, "neighbours": {"Ba1": "8 Pt (4 at 3.39, 2 at 3.66 and 2 at 3.73 Å) and 4 Ga at 3.58 Å", "Ba2": "8 Pt (6 at 3.15 to 3.45 and 2 at 3.93 Å), 4 Ga (2 at 3.44, 1 at 3.46 and 1 at 3.73 Å) and 1 Ba at 3.65 Å", "Pt1": "3 Ga (2 at 2.47 and 1 at 2.62 Å), 2 Pt at 3.01 Å and 6 Ba at 3.15 to 3.93 Å", "Pt2": "1 Ga at 2.49 Å, 2 Pt at 2.78 Å and 6 Ba at 3.24 to 3.66 Å", "Ga": "4 Pt (2 at 2.47, 1 at 2.49 and 1 at 2.62 Å) and 5 Ba (2 at 3.44, 1 at 3.46 and 2 at 3.58 Å)"}, "lowest_mixture_of_other_formulas": [{"formula": "BaPtGa", "space_group": "P2_13", "share_of_atoms": 0.444, "formation_energy_eV_per_atom": -0.92, "structure_is_from": "OQMD"}, {"formula": "Ba2Pt3", "space_group": "Cmce", "share_of_atoms": 0.37, "formation_energy_eV_per_atom": -0.903, "structure_is_from": "OQMD"}, {"formula": "BaPt2Ga2", "space_group": "P2_1/c", "share_of_atoms": 0.185, "formation_energy_eV_per_atom": -0.92, "structure_is_from": "the Materials Project"}], "energy_above_that_mixture_meV_per_atom": 44}, "structure": {"cell": {"a": 12.187, "b": 4.429, "c": 9.189, "beta": 110.47}, "sites": [["Ba", "2a", 0, 0, 0], ["Ba", "4i", 0.3806, 0, 0.3123], ["Pt", "4i", 0.165, 0, 0.4263], ["Pt", "4i", 0.2764, 0, 0.9273], ["Ga", "4i", 0.337, 0, 0.6947]], "relaxed_in": "r²SCAN", "before_relaxation": {"source": "a calculated one from the Alexandria database", "space_group": "C2/m", "cell": {"a": 12.198, "b": 4.496, "c": 9.271, "beta": 110.64}, "sites": [["Ba", "2a", 0, 0, 0], ["Ba", "4i", 0.3814, 0, 0.3116], ["Pt", "4i", 0.1602, 0, 0.4245], ["Pt", "4i", 0.2761, 0, 0.928], ["Ga", "4i", 0.3343, 0, 0.6933]]}}, "notes_on_the_results": {"notes": ["No lower state came from starting with parallel spins."]}, "run_times": {"relaxation_and_ground_state": ["The learned potential PET-MAD, first guess at the structure, which DFT may not use (9 atoms): 9 s on 4 vCPUs (Intel Xeon).", "Our DFT code, r²SCAN single point, 2 runs (9 atoms): 12 s (144 k-points, light settings) and 13 s (36 k-points, spin-polarised) on 4 vCPUs (AMD EPYC).", "Our DFT code, r²SCAN single point, 3 runs (9 atoms): from 8 s (144 k-points, spin-polarised, light settings) to 14 s (480 k-points) on 16 vCPUs (AMD EPYC), summing to 32 s.", "Our DFT code, r²SCAN relaxation (9 atoms, 180 k-points, 6 steps): 14 s on 16 vCPUs (AMD EPYC).", "Our DFT code, r²SCAN single point with band energies (9 atoms, 240 k-points, bands at 290 k-points): 23 s on 16 vCPUs (AMD EPYC).", "Our DFT code, r²SCAN single point with density of states (9 atoms, 100 k-points, 800-point k-mesh for the density of states): 17 s on 16 vCPUs (AMD EPYC).", "Our DFT code, r²SCAN+SOC single point with density of states (9 atoms, 100 k-points, 800-point k-mesh for the density of states): 46 s on 16 vCPUs (AMD EPYC).", "Together these used 37 vCPU-minutes."]}}